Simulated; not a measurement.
{"formula": "MgSiAsP", "space_group": "I2_12_12_1", "property": "point defect", "of": {"defect": "Si on Mg's site"}, "method": {"name": "r²SCAN supercell at one k-point, searched from several starting structures in PBEsol, corrected for its size, and set against HSE06's band edges", "program": "VASP 6.6.1, with our DFT code for the band edges and the permittivity, and pydefect 0.10.1 for the correction"}, "notes": ["Charges from +2 to −2 were calculated, in a supercell of 48 atoms whose images lie 10.6 Å apart. There, at one mean-value k-point, away from Γ, VASP relaxed 19 defect structures with PBEsol, and then, with r²SCAN, the best at each charge that the defect held. A relaxation stops, often at its first step in the second functional, once it is predicted to gain under 4 meV more in the first or 8 meV in the second, and that gain is counted. One that runs out of steps may have up to 50 meV left. The size correction (after Kumagai and Oba) uses a static permittivity of 10.3 to 10.7 by axis.", "The remaining notes are on the crystal's structure and ground state.", "The gap in r²SCAN is typically 20 to 30% too narrow, by our tests."], "caution": "Some of these results are doubtful; see the notes after them.", "structure": {"cell": {"a": 5.78, "b": 5.853, "c": 10.44}, "sites": [["Mg", "4c", 0, 0.25, 0.1172], ["Si", "4c", 0, 0.25, 0.621], ["As", "4a", 0.2838, 0, 0.25], ["P", "4b", 0.25, 0.5452, 0]], "relaxed_in": "r²SCAN", "starting_structure": "a calculated one, made by putting other elements into a structure from the Materials Project or the Crystallography Open Database and relaxing it with the learned potential PET-OMat"}, "values": {"host_band_gap_eV": 1.89, "stable_charges": [2, 1, 0], "transition_levels": [{"charges": "+2/+1", "above_valence_band_eV": 1.11, "below_conduction_band_eV": 0.78}, {"charges": "+1/0", "above_valence_band_eV": 1.44, "below_conduction_band_eV": 0.46}], "formation_energy_with_fermi_level_at_valence_band_top_eV": {"+2": -0.59, "+1": 0.52, "0": 1.96, "-1": 4.26}, "formation_energy_with_fermi_level_in_mid_gap_eV": 1.3, "growth_for_these_energies": {"favours_the_defect": "most", "chemical_potentials_from_elements_at_0_K_eV": {"Si": 0.0, "Mg": -1.19}, "in_equilibrium_with": ["solid MgSiAs₂ from the Materials Project", "solid SiAs (structure by analogy)"]}, "opposite_growth": {"chemical_potentials_from_elements_at_0_K_eV": {"Si": -0.28, "Mg": -1.28}, "in_equilibrium_with": ["solid MgSiAs₂ from the Materials Project", "solid Mg₃As₂ from the Materials Project", "solid MgAs₄ from the Materials Project"], "adds_to_formation_energy_eV": 0.19}, "unpaired_electrons": {"+2": 0, "+1": 1, "0": 0}, "capture_of_a_carrier": {"charge_before": 1, "captures": "hole", "zero_phonon_line_eV": 1.12, "relaxation_energy_eV": 0.42, "mean_phonon_energy_meV": 34, "huang_rhys_factor": 12.3, "classical_barrier_to_nonradiative_capture_eV": 0.29, "emission_peak_if_radiative_eV": 0.7, "emission_width_at_300_K_eV": 0.37}}, "ground_state": {"method": "r²SCAN", "program": "our DFT code", "energy_above_hull_meV_per_atom": 5, "magnetic_order": "none"}, "notes_on_the_results": {"notes": ["Aligned by the mean electrostatic potential, HSE06's valence-band top lies 0.27 eV below r²SCAN's, and its conduction-band bottom 0.06 eV above r²SCAN's, whose gap is 1.56 eV with the supercell's settings. Unless it is said below, a deep level stays put while those edges move, so its depth changes by that edge's shift.", "No negative state was found to be stable in the gap (though the crossing (0/−1) lies only 0.41 eV inside the conduction band).", "At a charge of +2, it has 2 P at 2.38 Å and 2 As at 2.44 Å, where Mg had 2 P at 2.56 Å and 2 As at 2.60 Å. At a charge of +1, with one unpaired electron and 63% of the atoms' spin on one Si and two P, it has 2 P at 2.40 Å and 2 As at 2.47 Å, where Mg had 2 P at 2.56 Å and 2 As at 2.60 Å. At a charge of 0, it has 2 P at 2.42 to 2.45 Å and 2 As at 2.53 to 2.56 Å, where Mg had 2 P at 2.56 Å and 2 As at 2.60 Å, and lies 0.3 Å off the site.", "These energies put the crystal 5 meV per atom above its competing phases of other formulas, which is within the functional's error, so it is taken as level with them, which narrows the chemical potentials' range or fixes them.", "At a charge of +1 the defect can capture a hole from the valence-band top, which frees 1.12 eV. The atoms then move, by 2.8 amu^½ Å in mass-weighted distance, and give 0.42 eV to phonons, so the emission peaks at 0.70 eV. Of that relaxation, 0.06 eV is the correction for the cell's size, mostly for the ions' polarisation beyond it. The motion and its forces are only those within the cell. By the forces that set off that motion, the phonons' mean energy is 34 meV, and so the Huang–Rhys factor is 12. That makes the band 0.28 eV wide at half its height in the cold, and 0.37 eV at 300 K. The two states' parabolas cross 0.29 eV up, which is the classical barrier to capture without light. Any error in HSE06's gap passes into these energies. Stiff modes rule the phonons' mean energy, so the Huang–Rhys factor is a lower bound. In our tests in GaN, this method's emission peaks were 0.15 to 0.9 eV too low.", "With the Fermi level at the valence-band top, the formation energy is 6.88 eV at a charge of −2. By these runs that charge is never stable, and in a larger cell the defect may not keep it.", "With the Fermi level less than 0.30 eV above the valence-band top its energy is below zero, so it would form until it had pushed the Fermi level back.", "At a charge of −1, where it isn't stable, the last carriers may be the band's own, which only so small a cell holds near the defect. Only the nearest neighbours are listed, so longer bonds may be left out."], "on_the_method": {"known_error": "This sort of defect wasn't checked systematically, but donors' levels deeper than 0.1 eV were 0.4 eV from measured ones on average, and anion vacancies' 0.6 eV; formation energies were 0.5 eV off for Schottky and Frenkel pairs, nearly all in halides, and a like calculation of neutral oxygen vacancies was 0.8 eV off."}}, "run_times": {"this_property": ["Our DFT code, r²SCAN single point (8 atoms, 72 k-points): 10 s on 4 vCPUs (AMD EPYC).", "Our DFT code, HSE06 single point with band energies (8 atoms, 4×4×4 k-mesh, bands at 3 k-points): 42 s on 16 vCPUs (AMD EPYC).", "Our DFT code, r²SCAN single point with band energies (8 atoms, 5×5×5 k-mesh, bands at 4 k-points): 11 s on 4 vCPUs (AMD EPYC).", "Our DFT code, r²SCAN DFPT Γ-point phonons, permittivity and Born charges with their ground state (8 atoms, 96 k-points, further k-points of its own for the field's response): 31 s on 16 vCPUs (AMD EPYC).", "pydefect, finite-size charge corrections, 23 runs: 1 to 3 s each on 4 vCPUs, summing to 47 s.", "Its runs, timed or not, include those on the perfect crystal, and any on an element, but not those behind its hull of competing phases."]}}